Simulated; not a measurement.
{"formula": "Ag5Ga3", "space_group": "Immm", "property": "relaxed structure and formation energy", "method": {"name": "r²SCAN", "program": "dft", "known_error": "On alloys and other crystals with few anions or none in our tests, it missed measured formation enthalpies by 0.05 eV per atom and volumes by 1.5% on average. Its competing phases and elements may have used any of our builds. Put on one zero, their energies agreed within 0.13 meV per atom in nine of ten, but about one magnetic run in fifty ended in another state."}, "notes": ["A learned potential took the relaxation's first steps, and DFT finished it. No distortion of lower symmetry was looked for, except any that an order of spins or orbitals brings, so the crystal may be unstable against one.", "The hull is built from a list of measured and predicted phases of these elements, in the same method. Most of those were relaxed by a learned potential and then loosely by DFT, which in a few left the potential's cell as it was.", "In our tests the cohesive energies of 22 transition metals missed by 0.4 eV per atom on average, and a compound carries its elements' errors in proportion.", "The states at the Fermi level are averaged over about 0.1 eV.", "A label such as Ag1 counts that element's sites, in the structure's order.", "The formation energy is relative to fcc Ag and α-Ga."], "values": {"formation_energy_eV_per_atom": 0.048, "energy_above_hull_meV_per_atom": 60, "cohesive_energy_eV_per_atom": 2.81, "band_gap_eV": 0.0, "states_at_fermi_level_per_eV_per_atom": 0.21, "unenhanced_sommerfeld_coefficient_mJ_per_K2_per_mol_of_atoms": 0.51, "density_g_per_cm3": 9.06, "volume_Å3_per_atom": 17.15, "magnetic_order": "none", "dimensions_of_bonding": 3, "is_polar": false, "nearest_neighbours_Å": {"Ag–Ga": 2.69}, "neighbours": {"Ag1": "4 Ga at 2.77 Å and 6 Ag (4 at 2.86 and 2 at 2.96 Å)", "Ag2": "5 Ga (2 at 2.69, 2 at 2.92 and 1 at 3.11 Å) and 5 Ag (2 at 2.83, 2 at 2.88 and 1 at 2.96 Å)", "Ag3": "3 Ga (2 at 2.72 and 1 at 3.06 Å) and 7 Ag at 2.83 to 2.92 Å", "Ga1": "6 Ag (4 at 2.72 and 2 at 3.11 Å) and 4 Ga at 2.91 Å", "Ga2": "7 Ag at 2.69 to 3.06 Å and 3 Ga (2 at 2.91 and 1 at 3.11 Å)"}, "lowest_mixture_of_other_formulas": [{"formula": "Ag3Ga", "space_group": "R3", "share_of_atoms": 0.833, "formation_energy_eV_per_atom": -0.014, "structure_is_by_analogy": true}, {"formula": "Ga", "share_of_atoms": 0.167}], "energy_above_that_mixture_meV_per_atom": 60}, "structure": {"cell": {"a": 4.584, "b": 4.928, "c": 12.142}, "sites": [["Ag", "2a", 0, 0, 0], ["Ag", "4i", 0, 0, 0.2436], ["Ag", "4j", 0.5, 0, 0.3799], ["Ga", "2c", 0.5, 0.5, 0], ["Ga", "4j", 0.5, 0, 0.128]], "relaxed_in": "r²SCAN", "before_relaxation": {"source": "a calculated one from the Alexandria database", "space_group": "Immm", "cell": {"a": 4.651, "b": 4.99, "c": 12.27}, "sites": [["Ag", "2a", 0, 0, 0], ["Ag", "4i", 0, 0, 0.2435], ["Ag", "4j", 0.5, 0, 0.3803], ["Ga", "2c", 0.5, 0.5, 0], ["Ga", "4j", 0.5, 0, 0.1291]]}}, "notes_on_the_results": {"notes": ["Another structure of this formula, one from Alexandria in space group Pmm2, lies 7 meV per atom below the crystal. That structure has a formation energy of 0.041 eV per atom and 17.0 Å³ per atom, and is listed with 8 atoms in its primitive cell. On its own mesh of k-points, that structure's gap is zero in r²SCAN.", "No lower state came from starting with parallel spins."]}, "run_times": {"relaxation_and_ground_state": ["The learned potential PET-MAD, first guess at the structure, which DFT may not use (8 atoms): 12 s on 4 vCPUs (AMD EPYC).", "r²SCAN single point, 5 runs (8 atoms): from 9 s (240 k-points, light settings) to 25 s (768 k-points) on 4 vCPUs (Intel Xeon), summing to 69 s.", "r²SCAN relaxation, 2 runs (8 atoms, 5 steps): 10 s (256 k-points) and 14 s (768 k-points) on 16 vCPUs (Intel Xeon).", "r²SCAN single point with band energies (8 atoms, 320 k-points, bands at 258 k-points): 21 s on 16 vCPUs (Intel Xeon).", "Together these used 17 vCPU-minutes."]}}